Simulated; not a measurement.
{"formula": "InSnSb2", "space_group": "R-3m", "property": "relaxed structure and formation energy", "method": {"name": "r²SCAN+rVV10", "program": "dft"}, "notes": ["A learned potential took the relaxation's first steps, and DFT finished it. No distortion of lower symmetry was looked for, except any that an order of spins or orbitals brings, so the crystal may be unstable against one.", "The values with spin–orbit coupling rest on a further run, with no atom moved. All the others leave it out.", "The hull is built from a list of measured and predicted phases of these elements, in the same method. Most of those were relaxed by a learned potential and then loosely by DFT, which in a few left the potential's cell as it was.", "The states at the Fermi level are averaged over about 0.1 eV.", "The formation energy is relative to fcc In, grey Sn and rhombohedral Sb.", "Our list of phases has no other structure of this formula, so none was compared."], "structure": {"cell": {"a": 4.292, "c": 21.125}, "sites": [["In", "3a", 0, 0, 0], ["Sn", "3b", 0, 0, 0.5], ["Sb", "6c", 0, 0, 0.2502]], "relaxed_in": "r²SCAN+rVV10", "before_relaxation": {"source": "a calculated one from the Alexandria database", "space_group": "R-3m", "cell": {"a": 4.339, "c": 21.487}, "sites": [["In", "3a", 0, 0, 0], ["Sn", "3b", 0, 0, 0.5], ["Sb", "6c", 0, 0, 0.25]]}}, "values": {"formation_energy_eV_per_atom": -0.035, "energy_above_hull_meV_per_atom": 73, "cohesive_energy_eV_per_atom": 2.96, "band_gap_eV": 0.0, "states_at_fermi_level_per_eV_per_atom": 0.53, "unenhanced_sommerfeld_coefficient_mJ_per_K2_per_mol_of_atoms": 1.26, "density_g_per_cm3": 7.05, "volume_Å3_per_atom": 28.09, "magnetic_order": "none", "formation_energy_with_spin_orbit_eV_per_atom": -0.036, "band_gap_with_spin_orbit_eV": 0.0, "states_at_fermi_level_with_spin_orbit_per_eV_per_atom": 0.56, "dimensions_of_bonding": 3, "is_polar": false, "nearest_neighbours_Å": {"In–Sb": 3.04, "Sn–Sb": 3.04}, "neighbours": {"In": "6 Sb at 3.04 Å [octahedron]", "Sn": "6 Sb at 3.04 Å [octahedron]", "Sb": "3 In at 3.04 Å and 3 Sn at 3.04 Å"}, "lowest_mixture_of_other_formulas": [{"formula": "InSb", "space_group": "F-43m", "share_of_atoms": 0.5, "formation_energy_eV_per_atom": -0.201, "structure_is_from": "the Materials Project"}, {"formula": "SnSb", "space_group": "C2/m", "share_of_atoms": 0.5, "formation_energy_eV_per_atom": -0.014, "structure_is_by_analogy": true}], "energy_above_that_mixture_meV_per_atom": 73}, "notes_on_the_results": {"notes": ["No moments survive from a start with parallel spins."], "on_the_method": {"known_error": "On compounds with a large volume per atom in our tests, it missed measured formation enthalpies by 0.06 eV per atom and volumes by 1.7% on average. Its competing phases and elements may have used any of our builds. Put on one zero, their energies agreed within 0.13 meV per atom in nine of ten, but about one magnetic run in fifty ended in another state."}}, "run_times": {"relaxation_and_ground_state": ["The learned potential PET-MAD, first guess at the structure, which DFT may not use (4 atoms): 20 s on 4 vCPUs (AMD EPYC).", "r²SCAN+rVV10 single point, 3 runs (4 atoms): from 6 s (256 k-points, light settings) to 8 s (256 k-points, spin-polarised, light settings) on 4 vCPUs (AMD EPYC), summing to 21 s.", "r²SCAN+rVV10 relaxation (4 atoms, 392 k-points, 4 steps): 11 s on 4 vCPUs (AMD EPYC).", "r²SCAN+rVV10 relaxation (4 atoms, 2,048 k-points, 4 steps): 12 s on 16 vCPUs (AMD EPYC).", "r²SCAN+rVV10 single point with band energies (4 atoms, 500 k-points, bands at 213 k-points): 11 s on 4 vCPUs (AMD EPYC).", "r²SCAN+rVV10 single point with density of states (4 atoms, 1,323 k-points): 14 s on 4 vCPUs (AMD EPYC).", "r²SCAN+rVV10+SOC single point with density of states (4 atoms, 1,323 k-points): 16 s on 16 vCPUs (AMD EPYC).", "Together these used 13 vCPU-minutes."]}}